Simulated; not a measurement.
{"formula": "Cu4NiS4", "space_group": "I-42m", "property": "magnetic moments under pressure", "method": {"name": "r²SCAN, from cells of slightly less and more volume with the shape and atoms relaxed, at 0 K", "program": "dft", "known_error": "In our tests of r²SCAN on three strongly magnetic metals, the net moment's fall with pressure was within 12% of the measured one in two of them, but three times too small in YFe₂, and in 29 crystals whose d ln m/d ln V was 1 or more, another meta-GGA found no magnetic order in half, and typically differed by a factor of two in the rest."}, "notes": ["The remaining notes are on the crystal's structure and ground state.", "r²SCAN can give a metal moments that are too large, or that the real one lacks, and can choose the wrong order."], "values": {"log_moment_slope_with_log_volume": 2.94, "hydrostatic_bulk_modulus_GPa": 86.3}, "structure": {"cell": {"a": 5.278, "c": 10.484}, "sites": [["Cu", "4c", 0, 0.5, 0], ["Cu", "4e", 0, 0, 0.2532], ["Ni", "2a", 0, 0, 0], ["S", "8i", 0.2471, 0.2471, 0.1253]], "relaxed_in": "r²SCAN", "starting_structure": "a calculated one from the Alexandria database"}, "ground_state": {"method": "r²SCAN", "program": "dft", "energy_above_hull_meV_per_atom": 35, "magnetic_order": "antiferromagnetic"}, "notes_on_the_results": {"notes": ["With 2% less and more volume (steps of 0.02 in ln V), and the shape and atoms relaxed, in the same magnetic order, the pressure changes by +1.80 and −1.66 GPa, which is a bulk modulus of 86.3 GPa. Each 1% of volume changes a by 0.33% and c by 0.34%.", "The integral of the spin density's size, which is 0.18 μB per atom, changes by −6.61% when squeezed and by +5.16% when stretched, so d ln m/d ln V is 2.94."]}, "run_times": {"this_property": ["r²SCAN relaxation in a fixed cell, 5 runs (18 atoms, 294 k-points, spin-polarised): from 32 s (1 step) to 60 s (4 steps) on 16 vCPUs (AMD EPYC), summing to 3.9 min."]}}